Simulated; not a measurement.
{"formula": "Zr2Ni", "space_group": "I4/mcm", "property": "the elastic constants, and the bulk, shear and Young's moduli", "method": {"name": "small strains, starting from the crystal as relaxed in revTPSS", "program": "VASP 6.6.1", "run_in": "revTPSS", "as_run": ["VASP strained the relaxed crystal, in revTPSS."], "in_general": "The cell is strained slightly along each independent direction, its atoms are relaxed, and the elastic constants are read from the stresses, in the ground state's own method and magnetic order. The moduli are Hill's means for a dense polycrystal at 0 K. They say how a perfect crystal gives at first, and nothing of when it yields or breaks. Our DFT code, VASP or ABINIT gives the forces and stresses, and our own scripts fit the constants to them. Outside our DFT code they also relax the atoms, and they correct VASP's stress for its cutoff."}, "notes": ["VASP strained the relaxed crystal, in revTPSS."], "structure": {"cell": {"a": 6.445, "c": 5.165}, "sites": [["Zr", "8h", 0.1635, 0.6635, 0], ["Ni", "4a", 0, 0, 0.25]], "relaxed_in": "revTPSS", "starting_structure": "a measured one from the Crystallography Open Database"}, "values": {"bulk_modulus_in_GPa": 130, "shear_modulus_in_GPa": 26, "Young's_modulus_in_GPa": 74}, "notes_on_the_results": {"notes": ["Elastic constants in GPa (atoms relaxed under strains of about 2%, x along a and y in the plane of a and b): C₁₁ = 179, C₁₂ = 135, C₁₃ = 93.6, C₃₃ = 176, C₄₄ = 30.4, C₆₆ = 12.8.", "A polycrystal, by Hill's mean: bulk modulus 130 GPa, shear modulus 26.2 GPa, Young's modulus 73.8 GPa, Poisson's ratio 0.41."]}, "run_times": {"this_calculation": ["The learned potential PET-OMat, finite-difference Hessian to precondition DFT's relaxation, 4 runs (6 atoms): 8 to 9 s each on 4 vCPUs (AMD EPYC), summing to 35 s.", "VASP, revTPSS relaxation in a fixed cell for the elastic constants, 4 runs (6 atoms, 13×13×13 k-mesh, 3 steps): 8.1 to 19 min each on 32 vCPUs, summing to 54 min.", "Together these used 29 vCPU-hours."]}}